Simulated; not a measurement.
{"series": "Selective deposition: Ru(EtCp)₂ [bis(ethylcyclopentadienyl)ruthenium], after EtOH [ethanol], on two surfaces. The first is each member in turn, and the second is methylated amorphous SiO₂ (a model of SiOCH), with 2.8 Si–CH₃ and 1.4 OH per nm²", "what_changes": "the first surface", "about": "These values are gathered from the members' own records, and the series may have further members that aren't given here. A pair of members is compared in the methods that have both. The methods disagree on it if two put it in opposite orders, each by more than any stated margin, and it's otherwise too close to tell if one is within that margin. Signs are counted likewise. A percentage is null where the mean size is within the margin. Agreement between methods doesn't show that they're right.", "quantities": [{"quantity": "the inhibitor's binding energy on the first clean surface less that on the second, in eV, which is negative where the first binds it more strongly", "methods_and_checks": ["Plane-wave PAW DFT, on periodic slabs. Learned potentials quenched any glass and proposed the poses and paths, and r²SCAN+rVV10 refined the lowest, so it gives the structures, bond lengths and charges. The other functionals' energies are single points on those structures, with hybrids only where the slab has a gap. A lower pose or path may exist, and only a few sorts of first reaction were searched. This method's transition states missed our check against measurements: r²SCAN+rVV10 put 18 of 19, mostly of small molecules on silicon and metals, lower against the gas than experiments do, and was off by 0.38 eV on average (76% of their mean size, or 3.7 decades in a rate at 250 °C), and rev-vdW-DF2 by 0.30 eV (59%). A second check judged r²SCAN+rVV10's mean errors by pass marks that we fixed beforehand. Its measurements are mostly of small molecules, and its desorptions mostly of weakly bound ones, near 200 K. The 55 free-energy barriers to desorption from metals were 22% off, mostly too high, which passes, but is no better than guessing one value for all (rev-vdW-DF2 was 30% off, mostly too low, and misses). Without Au and Ag r²SCAN+rVV10's error is 32%, which would miss. The 31 on bare oxides and graphite were 18% off, which passes (rev-vdW-DF2 was 29% off, and misses). The 20 prefactors of desorption were 1.5 decades off, mostly too high, which only just passes, but is no better than guessing one value for all. The 16 free-energy barriers to a first reaction on metals were 26% off, mostly too low, which misses (rev-vdW-DF2 was 26% off, mostly too low, and misses). The 14 free-energy barriers to a layer's decomposition on metals were 51% off, mostly too high, which misses, and is no better than guessing one value for all (rev-vdW-DF2 was 50% off, and misses). The worst was four times too high, in a perfect layer that left its fragments no free site, and 3 more layers gave no value. The 10 chances that a precursor reacts at a collision were 4.2 decades off, too high in 8, which misses, and is no better than guessing one value for all (rev-vdW-DF2 was 4.0 decades off, too high in 8, and misses). About half of those references are our estimates from the dose that saturates a face, whereas the calculation is for its best site. The 12 chances that H₂ or CH₄ reacts at a collision with a metal were 1.6 decades off, too high in 12, which passes (rev-vdW-DF2 was 1.0 decades off, too high in 10, and passes). The 43 full layers' densities were 27% off, which misses. On metals the outcome was right for 42 of 43 molecules that react on heating, and 18 of 27 that leave whole, which misses. Another 5 of its slowest cases hadn't ended. No rate was checked for a precursor of Mo, Ru or Hf, on a native oxide, or for any precursor on a layer. These are calculated steps on ideal slabs, and no forecast of whether or where a film grows, even where the methods agree. A rule that we built on such steps called 22 of 50 published cases of selective deposition rightly (44%), where always saying “no selectivity” gets 25."], "members": [{"member": "Cu₂O(100) with 5.6 bridging OH per nm² (a model of copper's native oxide)", "r²SCAN+rVV10": 0.0, "rev-vdW-DF2": 0.06, "optB88-vdW": 0.1, "HSE06-D3(BJ)": 0.03}, {"member": "a disordered RuO₂ layer on Ru(0001), with 3.8 OH per nm² (a model of ruthenium's native oxide)", "r²SCAN+rVV10": -0.79, "rev-vdW-DF2": -0.56, "optB88-vdW": -0.54}, {"member": "amorphous MoO₃ with 4.1 OH per nm² (a model of molybdenum's native oxide)", "note": "Its binding on oxidised Mo has these doubts. D3's coefficients for Mo switch near these structures, by a step of about 0.17 eV for each such atom, so HSE06-D3(BJ)'s values are less sure.", "r²SCAN+rVV10": -0.39, "rev-vdW-DF2": -0.37, "optB88-vdW": -0.34, "HSE06-D3(BJ)": -0.29, "ωB97M-V": -0.25}, {"member": "bare Co(0001)", "r²SCAN+rVV10": 0.0, "rev-vdW-DF2": 0.1, "optB88-vdW": 0.17}, {"member": "bare Cu(111)", "r²SCAN+rVV10": 0.12, "rev-vdW-DF2": 0.26, "optB88-vdW": 0.33}, {"member": "bare Mo(110)", "r²SCAN+rVV10": -0.31, "rev-vdW-DF2": -0.2, "optB88-vdW": -0.09}, {"member": "bare Pt(111)", "note": "Its binding on Pt(111) has these doubts. The program warned of the electronic state or energy of the bound molecule (unconfirmed nonmagnetic state).", "r²SCAN+rVV10": -0.06, "rev-vdW-DF2": 0.09, "optB88-vdW": 0.16}, {"member": "bare Ru(0001)", "r²SCAN+rVV10": -0.23, "rev-vdW-DF2": -0.09, "optB88-vdW": 0.01}, {"member": "bare W(110)", "r²SCAN+rVV10": -0.37, "rev-vdW-DF2": -0.24, "optB88-vdW": -0.13}, {"member": "bare cubic TaN(100), distorted", "note": "Its binding on TaN(100) has these doubts. The single point of the bound molecule has a force of 0.10 eV/Å, where the run that made its structure had 0.02. That run had no spin, and the single point has moments. Our TaN(100) has only three planes, which may be too few. ", "r²SCAN+rVV10": -0.52, "rev-vdW-DF2": -0.37, "optB88-vdW": -0.32}, {"member": "wurtzite CoO(0001) with 5.7 bridging OH per nm² (a model of cobalt's native oxide)", "note": "Its binding on oxidised Co has these doubts. The face has rearranged under the bound molecule, in that 1 of its Co–O bonds parted. The binding includes that, and no barrier to it was searched for. On the cobalt oxide, rev-vdW-DF2 and optB88-vdW nearly close the slab's gap (to 0.1 and 0.2 eV, against 0.9 in r²SCAN+rVV10 and 2.6 in HSE06-D3(BJ)), so their values there deserve less trust. For two layers' loss by heat they put the products 0.4 to 1.1 eV (18 to 36%) below r²SCAN+rVV10's, where HSE06-D3(BJ) put them 0.3 eV above.", "r²SCAN+rVV10": -0.38, "rev-vdW-DF2": -0.36, "optB88-vdW": -0.32, "HSE06-D3(BJ)": -0.35}], "agreement": {"margin": 0.05, "all methods": {"on_each_member's_sign": {"agree": 7, "disagree": 1, "too_close_to_tell": 3}, "on_each_pair's_order": {"agree": 46, "disagree": 1, "too_close_to_tell": 8}}, "rev-vdW-DF2 against r²SCAN+rVV10": {"on_each_member's_sign": {"agree": 8, "disagree": 1, "too_close_to_tell": 2}, "on_each_pair's_order": {"agree": 46, "disagree": 0, "too_close_to_tell": 9}, "mean_difference": 0.114, "mean_absolute_difference_as_percent_of_the_mean_size": 39.4, "mean_absolute_difference_in_changes_between_members_as_percent_of_their_mean_size": 22.7}, "optB88-vdW against r²SCAN+rVV10": {"on_each_member's_sign": {"agree": 7, "disagree": 1, "too_close_to_tell": 3}, "on_each_pair's_order": {"agree": 46, "disagree": 1, "too_close_to_tell": 8}, "mean_difference": 0.178, "mean_absolute_difference_as_percent_of_the_mean_size": 61.8, "mean_absolute_difference_in_changes_between_members_as_percent_of_their_mean_size": 26.3}, "HSE06-D3(BJ) against r²SCAN+rVV10": {"on_each_member's_sign": {"agree": 2, "disagree": 0, "too_close_to_tell": 1}, "on_each_pair's_order": {"agree": 2, "disagree": 0, "too_close_to_tell": 1}, "mean_difference": 0.0533, "mean_absolute_difference_as_percent_of_the_mean_size": 20.8, "mean_absolute_difference_in_changes_between_members_as_percent_of_their_mean_size": 17.9}}}]}